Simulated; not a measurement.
{"formula": "Mg6Pd3Ga", "space_group": "Cmc2_1", "property": "electric field gradients and quadrupole couplings", "method": {"name": "r²SCAN", "program": "our DFT code", "known_error": "In our tests on 74 crystals, 83 quadrupole couplings of various elements lay typically 10% from the measured ones, and within 25% four times in five, though small ones can be far off."}, "notes": ["The gradients are for atoms at rest. Vzz is the tensor's principal value of largest size. A coupling is the size of eQVzz/h, for the isotope's tabulated quadrupole moment Q (Stone, IAEA, INDC(NDS)-0833, 2021). A site's number counts its element's sites in the structure's order."], "caution": "Some of these results are doubtful; see the notes after them.", "values": {"sites": {"Mg1": {"Vzz_1e21_V_per_m2": 0.78, "asymmetry": 0.8, "isotope": "25Mg", "quadrupole_coupling_size_MHz": 3.73, "highest_NQR_line_MHz": 1.02}, "Mg2": {"Vzz_1e21_V_per_m2": 0.74, "asymmetry": 0.45, "isotope": "25Mg", "quadrupole_coupling_size_MHz": 3.56, "highest_NQR_line_MHz": 1.03}, "Mg3": {"Vzz_1e21_V_per_m2": 1.31, "asymmetry": 0.11, "isotope": "25Mg", "quadrupole_coupling_size_MHz": 6.29, "highest_NQR_line_MHz": 1.88}, "Mg4": {"Vzz_1e21_V_per_m2": 1.75, "asymmetry": 0.46, "isotope": "25Mg", "quadrupole_coupling_size_MHz": 8.44, "highest_NQR_line_MHz": 2.44}, "Pd1": {"Vzz_1e21_V_per_m2": -2.8, "asymmetry": 0.81, "isotope": "105Pd", "quadrupole_coupling_size_MHz": 44.7, "highest_NQR_line_MHz": 12.2}, "Pd2": {"Vzz_1e21_V_per_m2": 3.16, "asymmetry": 0.59, "isotope": "105Pd", "quadrupole_coupling_size_MHz": 50.4, "highest_NQR_line_MHz": 14.3}, "Ga": {"Vzz_1e21_V_per_m2": -4.46, "asymmetry": 0.13, "Vzz_axis": "along b (towards a neighbouring Pd)", "isotope": "69Ga", "quadrupole_coupling_size_MHz": 18.4, "highest_NQR_line_MHz": 9.24}}}, "structure": {"cell": {"a": 10.639, "b": 10.337, "c": 6.518}, "sites": [["Mg", "4a", 0, 0.1479, 0], ["Mg", "4a", 0, 0.1568, 0.4952], ["Mg", "8b", 0.1632, 0.4925, 0.4978], ["Mg", "8b", 0.2441, 0.254, 0.2432], ["Pd", "4a", 0, 0.3687, 0.2309], ["Pd", "8b", 0.1417, 0.0015, 0.2481], ["Ga", "4a", 0, 0.3649, 0.7644]], "relaxed_in": "r²SCAN", "starting_structure": "a calculated one from the Alexandria database"}, "ground_state": {"method": "r²SCAN", "program": "our DFT code", "energy_above_hull_meV_per_atom": 62, "magnetic_order": "none"}, "notes_on_the_results": {"notes": ["Among the atoms of Ga, Vzz lies along 2 different directions.", "By Löwdin's projections, Ga's p orbital along the axis of Vzz holds 1.18 electrons, and the two across it 1.14 each on average. These counts move charge from anions to cations, so they compare only between sites with like neighbours, and to about 0.03 electron. In our tests an imbalance of under 0.2 electron followed the gradient poorly.", "The gradient at Pd1 and Pd2 is what is left of large parts that cancel. In our repeats of gradients over 0.3 × 10²¹ V/m² that passed our other checks, our DFT code's and VASP's sizes differed by over a quarter at 3 of 36 sites of Pd and 12 of 55 of Pt.", "At Mg1, Mg2, Mg3, Mg4, Pd1 and Pd2, a coarser mesh of k-points may change the gradient by up to a quarter, or by 0.04 × 10²¹ V/m² where it is small.", "Where the asymmetry is near 1, Vzz's sign and axis say little."]}, "run_times": {"this_property": ["Our DFT code, r²SCAN single point with electric field gradients, 2 runs (20 atoms): 17 s (250 k-points) and 64 s (504 k-points) on 16 vCPUs.", "Our DFT code, r²SCAN single point (20 atoms, 250 k-points): 29 s on 16 vCPUs (AMD EPYC).", "Together these used 29 vCPU-minutes."]}}